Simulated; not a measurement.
{"title": "Diffusion of Pt through V₂N, by V vacancies", "series": ["Guests in V₂N, on the V site", "Pt in conducting nitrides, on a metal's site"], "method": "Plane-wave PAW DFT in our DFT code, in a neutral periodic cell of the ideal crystal, of fixed size, at 0 K, with no zero-point energy or spin–orbit coupling. The learned potential PET-MAD-S 1.6 proposed starting structures, and gives none of the values. r²SCAN relaxed them with quicker settings: a 2×2×2 k-mesh, a smearing of 0.2 eV, coarser grids, larger cores for a host's late metals, and plane waves that fade out around 390 eV. r²SCAN's energies are single points at those structures, on a 6×6×6 mesh (interpolated from a coarser one) with that cutoff at 570 eV and a search for lower electronic and magnetic states, and are extrapolated from a smearing of 0.1 eV to none. PBEsol, RPBE and optB86b-vdW gave single points on the coarse mesh, with spin only where r²SCAN has moments and with those structures stretched to each one's own lattice, and take r²SCAN's correction for the mesh.", "search": "The potential found 31 forms and tried 129 paths between them. r²SCAN then made 21 relaxations, screened the saddles that could matter by single points, and made 26 climbing-image elastic bands, from bent starts. No saddle's vibrations were calculated. The search allows one vacancy, within 5.0 Å of the guest, and at most one host atom on a wrong site, so it leaves out clusters of vacancies. This is diffusion through the perfect lattice, while in a real film grain boundaries are often much faster.", "definitions": "The migration barrier is the highest saddle of the lowest path found on which the guest can travel without end, over the defect's lowest form. The pair has to travel as a whole, so the vacancy must also get round the guest, or leave it and come back. A binding energy is positive where the two attract. The activation energies are the highest saddle over the lone guest on its site, with and without the cost of making the vacancy, and hold at low temperature while few guests are paired. But where a vacancy costs less than the binding energy, most guests on these sites are paired in equilibrium, so the one with equilibrium vacancies counts from the pair, and equals the migration barrier. Clusters aren't allowed for. A guest that prefers another sort of site has to pay that difference too. A removed host atom goes to a reservoir at either of two limits. Each is where the host meets that pure element (body-centred cubic V; N₂ gas) or, if that comes first, where the other element's vacancies cost nothing. Each method has its own limits, which are named as in r²SCAN. These are outer bounds, which ignore antisites, the host's other compounds and any that the guest would form. A relaxation volume is by how much the defect would swell the crystal at a fixed shape (which the bulk modulus also assumes), and directions are on the conventional cell's three axes.", "known_errors": "Against measurements, the main method's activation energies with equilibrium vacancies, taken at a pure element's chemical potential or midway between the two and not at these records' narrower limits, were 51% off on average (2.25 eV, and at worst 101% too high, for Mo in MoSi₂) for 10 cases in TiC, ZrC, NbC, NiAl, MoSi₂, TiSi₂, CoSi₂ and TiN, and 9 were too high. That misses our mark for the values. The other functionals erred alike. The cell's size and the search's limits explain a part. The rest, which wasn't tested, is probably that real samples are off stoichiometry, and diffuse by clusters of defects or along boundaries. So diffusion in a real film may be many decades faster. The barrier wasn't checked apart from the other terms. In tests, a final mesh 1.6 times as dense moved 9 barriers by 0.01 eV on average (0.4% of their size, and 0.03 eV at most), and 21 vacancies' formation energies by 0.03 eV on average (1.4% of their size, and 0.13 eV at most). Cells of twice the size moved 14 barriers by 0.09 eV on average (3.0% of their size, and 0.39 eV at most), and 12 vacancies' formation energies by 0.07 eV on average (2.3% of their size, and 0.29 eV at most). VASP in our DFT code's place moved 7 barriers by 0.01 eV on average (0.3% of their size, and 0.02 eV at most), and 4 vacancies' formation energies by 0.01 eV on average (0.3% of their size, and 0.02 eV at most). The search can miss a lower path or form. Of 53 routes that a test searched again, twice as hard and with other potentials, 4 ended with a saddle or a resting form over 0.1 eV lower, and 2 with one that much higher, by up to 23% of the barrier. Binding energies are less sure in proportion. The denser mesh moved 7 of them by 0.03 eV on average (9% of their size, and 0.06 eV at most), and the larger cells moved 10 by 0.04 eV (10%, and 0.14 eV at most).", "host": {"name": "V₂N", "structure": "ε-Fe₂N type, a hexagonal metal with half its octahedral holes filled", "space_group": "P-31m (162)", "r²SCAN lattice constants, Å": [4.876, 4.876, 4.515], "r²SCAN bulk modulus, GPa": 287, "supercell": "108 sites, at least 10.75 Å from their images", "formation energy, eV per atom": {"r²SCAN": -1.1, "PBEsol": -1.12, "RPBE": -0.85, "optB86b-vdW": -1.09}, "r²SCAN mean Bader charges, e": {"V": 0.89, "N": -1.79}, "r²SCAN chemical potentials, in eV from the pure elements'": {"V-rich": {"V": 0.0, "N": -3.29}, "N-rich": {"V": -1.64, "N": 0.0}}}, "values": {"migration barrier, eV": {"r²SCAN": 2.57, "PBEsol": 2.8, "RPBE": 2.52, "optB86b-vdW": 2.64}, "vacancy's formation energy, eV": {"against pure V": {"r²SCAN": 2.77, "PBEsol": 3.0, "RPBE": 2.48, "optB86b-vdW": 2.88}, "V-rich": {"r²SCAN": 2.77, "PBEsol": 3.0, "RPBE": 2.48, "optB86b-vdW": 2.88}, "N-rich": {"r²SCAN": 1.13, "PBEsol": 1.32, "RPBE": 1.21, "optB86b-vdW": 1.24}}, "activation energy with equilibrium vacancies, eV": {"V-rich": {"r²SCAN": 4.82, "PBEsol": 5.25, "RPBE": 4.52, "optB86b-vdW": 4.98}, "N-rich": {"r²SCAN": 3.17, "PBEsol": 3.56, "RPBE": 3.25, "optB86b-vdW": 3.33}}, "binding energy of the lowest pair, eV": {"r²SCAN": 0.52, "PBEsol": 0.55, "RPBE": 0.48, "optB86b-vdW": 0.54}, "activation energy at a fixed concentration of vacancies, eV": {"r²SCAN": 2.05, "PBEsol": 2.25, "RPBE": 2.04, "optB86b-vdW": 2.1}, "r²SCAN binding energy of a pair 4.88 Å apart, partly with the quicker settings, eV": 0.15, "the path's highest hop that moves the guest": {"in which": "the guest moves 2.51 Å", "its top over the lowest pair, eV": {"r²SCAN": 1.31, "PBEsol": 1.43, "RPBE": 1.22, "optB86b-vdW": 1.3}}, "directions": "That barrier is for travel within the (0 0 1) plane or any equivalent. A vacancy that goes further than 5.0 Å from the guest wasn't tried, and might open more directions at that barrier.", "migration barrier in all three dimensions (an upper bound), eV": {"r²SCAN": 2.72, "PBEsol": 2.92, "RPBE": 2.64, "optB86b-vdW": 2.78}, "agreement": "r²SCAN, PBEsol, RPBE and optB86b-vdW put the migration barrier from 2.52 to 2.80 eV, a spread of 11% of r²SCAN's value."}, "rates": {"about": "Each is log₁₀ of a rate in s⁻¹, as ν exp(−E/kT) with that functional's energy. ν is 5.5 THz, the frequency in a sine-shaped well of the limiting hop's r²SCAN height, length and mass. That leaves out the entropy and the number of equivalent hops, which can add two or more decades, and an error of 0.1 eV is 0.75 decades at 400 °C.", "one pair's passages over the highest saddle": {"100 °C": {"r²SCAN": -21.9, "PBEsol": -25.1, "RPBE": -21.2, "optB86b-vdW": -22.9}, "400 °C": {"r²SCAN": -6.5, "PBEsol": -8.2, "RPBE": -6.1, "optB86b-vdW": -7.0}, "800 °C": {"r²SCAN": 0.7, "PBEsol": -0.4, "RPBE": 0.9, "optB86b-vdW": 0.4}}}, "the lowest form, in r²SCAN": {"form": "The guest is on a site of V, 0.18 Å from its centre. Empty site: V (3.8 Å from the guest).", "guest's nearest atoms' distances, Å": {"N": [2.1, 2.25, 2.25], "V": [2.63, 2.63, 2.72]}, "guest's Bader charge, e": -0.76, "guest's Bader volume, Å³": 18.3, "guest's moment, μB": 0.0, "relaxation volume, Å³": 0.1, "atoms around the guest (x y z from it, Å)": "N -0.89 1.55 1.11; N 1.75 -0.02 -1.42; N -0.86 -1.52 -1.42; V 0.82 1.40 2.07; V -1.62 -0.01 2.07; V 0.86 -1.50 2.10; V 2.40 1.36 -0.15; V -2.38 -1.40 -0.15; V -0.02 2.81 -0.10; V -2.42 1.42 -0.10; V 2.46 -1.41 -0.21; V -0.01 -2.84 -0.21; V 0.88 1.36 -2.49; V -1.61 -0.08 -2.49; V 0.85 -1.47 -2.45; N 1.64 -2.85 0.90; N 1.61 2.76 -1.30; N -3.20 -0.02 -1.30"}, "the highest saddle, in r²SCAN": {"on a hop in which": "an atom of V moves 2.78 Å", "that atom's nearest atoms' distances, Å": {"N": [1.9, 2.04, 2.37], "V": [2.35, 2.36]}, "guest's nearest atoms' distances, Å": {"N": [2.12, 2.28, 2.35], "V": [2.6, 2.62, 2.65, 2.67, 2.7]}, "guest's Bader charge, e": -0.74, "guest's Bader volume, Å³": 18.7, "guest's moment, μB": 0.01, "relaxation volume, Å³": 4.2, "atoms around the guest (x y z from it, Å)": "N -0.95 1.69 0.86; N 1.63 0.20 -1.59; N -0.98 -1.34 -1.66; V 0.73 1.57 1.94; V -1.72 0.20 1.96; V 2.33 -1.22 -0.34; V -0.23 -2.05 1.70; V 0.02 -2.64 -0.58; V -2.43 -1.27 -0.28; V 2.32 1.57 -0.35; V 0.73 -1.20 -2.64; V -2.53 1.58 -0.31; V -0.08 3.00 -0.33; N 1.48 -2.65 0.77; V -1.73 0.11 -2.67; V 0.78 1.58 -2.67; N 1.55 0.19 3.04"}, "path": {"about": "Energies here are r²SCAN's with the quicker settings, over form A, which is the lowest with the final ones. These hops can be repeated without end, and each round advances the guest by 2.44 Å along [1 1 0] on average.", "forms": {"A": {"energy, eV": 0.0, "form": "The guest is on a site of V, 0.18 Å from its centre. Empty site: V (3.8 Å from the guest)."}, "B": {"energy, eV": 0.27, "form": "The guest is on a site of V, 0.17 Å from its centre. Empty site: V (2.8 Å from the guest)."}, "C": {"energy, eV": 0.13, "form": "The guest is on a site of V, 0.45 Å from its centre. Empty site: V (2.3 Å from the guest)."}, "D": {"energy, eV": 0.42, "form": "The guest is on a site of V, 0.31 Å from its centre. Empty site: V (3.7 Å from the guest)."}, "E": {"energy, eV": 0.1, "form": "The guest is on a site of V, 0.13 Å from its centre. Empty site: V (2.6 Å from the guest)."}}, "hops": [{"from": "A", "to": "B", "in which": "an atom of V moves 2.66 Å", "top, eV": 2.0}, {"from": "B", "to": "C", "in which": "an atom of V moves 2.69 Å", "top, eV": 2.03}, {"from": "C", "to": "D", "in which": "an atom of V moves 2.82 Å", "top, eV": 2.57}, {"from": "D", "to": "E", "in which": "an atom of V moves 2.78 Å", "top, eV": 2.59}, {"from": "E", "to": "E", "in which": "the guest moves 2.51 Å", "top, eV": 1.33}, {"from": "E", "to": "D", "in which": "an atom of V moves 2.78 Å", "top, eV": 2.59}, {"from": "D", "to": "C", "in which": "an atom of V moves 2.82 Å", "top, eV": 2.57}, {"from": "C", "to": "C", "in which": "the guest moves 1.9 Å", "top, eV": 0.5}, {"from": "C", "to": "B", "in which": "an atom of V moves 2.69 Å", "top, eV": 2.03}, {"from": "B", "to": "A", "in which": "an atom of V moves 2.66 Å", "top, eV": 2.0}]}, "run_times": ["r²SCAN relaxation of the perfect supercell, in our DFT code (108 atoms): 55 s on 16 vCPUs (AMD EPYC).", "r²SCAN single points at the full cutoff, on the fine mesh with a search for lower electronic states, and on the coarse mesh, in our DFT code, 11 runs (107 to 108 atoms): 38 to 65 s each on one H100.", "single points in PBEsol, RPBE, optB86b-vdW, in our DFT code, 4 runs (107 to 108 atoms): 10 to 151 s each on one H100.", "relaxations of a reference crystal or molecule in each functional, in our DFT code, 8 runs (1 to 9 atoms): 5 to 78 s each on 8 vCPUs (AMD EPYC, AMD EPYC 9755).", "a search for forms and paths with the learned potential PET-MAD-S 1.6, which only proposes structures (107 atoms): 935 s on 8 vCPUs (Intel Xeon).", "a stretch of the search for the lowest path, which is many r²SCAN relaxations and elastic bands, in our DFT code (107 atoms): 489 s on one H100.", "a search for single sites' forms with the learned potential PET-MAD-S 1.6, which only proposes structures, 2 runs (107 to 108 atoms): 68 to 533 s each on 4 vCPUs (AMD EPYC).", "r²SCAN relaxations of one site, in our DFT code, 2 runs (107 to 108 atoms): 125 to 436 s each on 8 vCPUs (AMD EPYC, AMD EPYC 9755)."]}